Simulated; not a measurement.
{"property": "core-level binding energies and their shifts (XPS)", "surface": "bare Co(0001)", "species": "Pt(MeCp)Me3 (trimethyl(methylcyclopentadienyl)platinum), adsorbed whole. 2 of its C are each bonded to 1 Co of the surface; 1 of its C is bonded to 3 Co of the surface.", "structure_from": "r²SCAN+rVV10 in our DFT code relaxed it, after a search with a learned potential. It's the lowest structure found in which the adsorbate stays whole, but the search also met a lower product of a reaction. In that functional it lies at -1.14 eV from the clean slab and the free adsorbate.", "series": ["Core levels after adsorption of Pt(MeCp)Me3 on the close-packed faces of bare metals, changing the metal", "Core levels after adsorption of Pt(MeCp)Me3 on the metals, nitrides and oxides that meet in selective deposition, changing the surface"], "slab": "The slab was cut from the bulk crystal, with 4 atomic layers. The lowest 2 are held at the bulk's places. Here its cell has 64 Co, Pt, 9 C and 16 H in all, on 0.84 nm², which makes 1.19 of the added species per nm².", "definition": "A binding energy is the energy that takes one electron out of that atom's core shell, with the other electrons relaxed and the nuclei held, as in the main line of an X-ray photoelectron spectrum (XPS). It counts from the Fermi level. For a shift from a gas, the clean face's work function is added. A shift is this line less the other, so that a positive one is a higher binding energy. Its initial-state part is the change in the depth of the shell's Kohn–Sham level without a hole, and its final-state part is the rest, which is negative where the hole is better screened. Satellites, multiplets and vibrations are left out.", "method": "Plane-wave PAW DFT in VASP 6.6.1, in r²SCAN, RPBE and PBEsol, all on that one structure, with a cutoff of 450 eV, real-space projectors, Gaussian smearing of 0.15 eV, a shifted 3×3 mesh, and the Coulomb kernel cut off across the vacuum. The PAW files are Co, Pt, C and H. Each energy is the difference of two self-consistent total energies, with and without the hole (ΔSCF). The hole is spherical and has no spin, and the rest of the core is frozen. The runs are spin-polarised, with a free moment. The electron goes to the Fermi level. Our own classical correction, for a charge and its mirror image with the calculated dipole, takes out the repulsion of the hole's periodic images. Charges are Bader's, from critic2, and count the hole's own. They're only a rough guide to a shift, since a hole makes its atom's basin swell, and the border between two atoms of one element moves easily. So a species' gain of Bader electrons overstates what the hole draws from the slab, most of all where its atom is bonded to the surface. A bond here is a distance within about 0.4 Å of the sum of two covalent radii.", "scale": "The calculation gives only differences, so each functional is made to match one measured line of each element, which no shift depends on: Pt 4f7/2 at 71.07 eV from the Fermi level in platinum (as given by NIST Technical Note 1289); C 1s at 290.84 eV in CH4 gas (as given by Wang and Chong, 2025); Co 2p3/2 at 778.06 eV from the Fermi level in CoTe₂ (as given by Shelke et al., 2025).", "known_errors": "Our lab check was on faces of metals, clean and with atoms or small molecules. r²SCAN missed 19 measured shifts of the substrate's own top atoms by 0.07 eV on average, or 20% of their mean size (RPBE by 0.06 eV and PBEsol by 0.06 eV), and by 0.1 at most, and had the right sign in 15 of the 15 of 0.2 eV or more. It missed 34 binding energies by 0.20 eV on average, or 0.05% (RPBE by 0.26 eV and PBEsol by 0.27 eV), and by 0.7 at most. In a change of those from one species or surface to another it missed by 0.29 eV, or 23% of the changes' mean size. That met our own marks. It had no case like this one, with such a species on this sort of substrate, so these values' errors may be larger. A transition metal's own line in a compound is less sure: r²SCAN missed 6 measured shifts of Ti, Cr, Fe and Co between gases by 0.45 eV on average, or 18% (HSE06 by 0.30 eV). The scale of Pt and Co is set in a metallic crystal, and carries over to other materials less well. On such scales r²SCAN's binding energies of gases were off from measurements by -0.1 to +0.1 eV for Sn, -1.2 to -0.3 eV for Ti, -1.1 to -0.3 eV for Cr, +0.3 to +0.4 eV for Fe and +0.2 to +0.9 eV for Co (at most 0.3%), and no other element was tested. A distance between such a line and another element's has that error too, and shifts between like compounds should be surer. On the molecules by which we chose the PAW files, r²SCAN's shifts differed on average from those of all-electron PySCF, whose whole core relaxes, by 0.03 eV for Pt (2%; 3 molecules; 0.05 eV in the final-state part alone), 0.05 eV for C (1%; 10 molecules; 0.03 eV in the final-state part alone) and 0.04 eV for Co (5%; 2 molecules; 0.17 eV in the final-state part alone). In tests on Al, Cu or Ru, a line moved by 0.02 eV on average and 0.07 at most with the holes twice as far apart, at the same coverage (6 holes, in PBEsol); by 0.01 eV on average and 0.02 at most with a finer k-mesh (6 holes, in PBEsol); by 0.04 eV on average and 0.14 at most with a cutoff of 600 eV and exact projectors (6 holes, in r²SCAN). At the top of a tall species the holes' distance moved one by 0.11 eV. No thicker slab of a metal was tested. No shift of a surface species from a free molecule was checked against measurements, and such a one also has the error of the face's vacuum level. The lines are for this coverage, and include the field of the species in the other cells. In three PBEsol tests outside metals, a quarter of the coverage moved a line by 0.14 to 0.37 eV, or 14 to 27% of the species' change to the vacuum level. A line also depends on its structure: bonds 0.02 Å shorter moved one molecule's Hf 4f by 0.22 eV.", "substrate": {"about": "Its own lines are of a hole in a supercell of 36 atoms of the bulk crystal, at the slab's calculated lattice. The scales' crystals have lattices of their own, so even a pure metal's line can differ a little from the one that sets its scale.", "binding_energy_eV": {"Co 2p3/2": {"r²SCAN": 778.42, "RPBE": 778.29, "PBEsol": 778.35}}, "clean_face's_work_function_eV": {"r²SCAN": 5.01, "RPBE": 4.78, "PBEsol": 5.1}, "work_function_with_the_species_in_r²SCAN_eV": 3.72}, "lines": [{"line": "Pt 4f7/2", "atom": "Pt1", "which_is": "Pt in Pt(MeCp)Me3, bonded to 7 C", "atoms_like_it_with_itself": 1, "bond_lengths_ang": {"C": "2.04 to 2.40"}, "height_over_the_clean_face's_outermost_heavy_atom_ang": 4.4, "doubt": "The hole draws much of an electron from the slab, although it lies over 4 Å above the surface. That state may be weak in a spectrum, whose main line would then lie higher.", "binding_energy_eV": {"r²SCAN": 73.51, "RPBE": 73.22, "PBEsol": 73.09}, "shifts": [{"from": "free Pt(MeCp)Me3's Pt bonded to 8 C", "eV": {"r²SCAN": -0.47, "RPBE": -0.72, "PBEsol": -0.51}, "initial-state_part_in_r²SCAN_eV": 1.6, "final-state_part_in_r²SCAN_eV": -2.07}], "in_r²SCAN": {"bader_charge_without_and_with_the_hole_e": [0.48, 0.45], "species'_gain_of_bader_electrons_with_the_hole": 0.83, "correction_for_the_hole's_images_already_included_eV": -0.03}}, {"line": "C 1s", "atom": "C2", "which_is": "C in Pt(MeCp)Me3, bonded to H and 2 C, and to 3 Co of the surface", "atoms_like_it_with_itself": 1, "bond_lengths_ang": {"H": [1.12], "C": [1.47, 1.47], "surface Co": [2.24, 2.33, 2.34]}, "height_over_the_clean_face's_outermost_heavy_atom_ang": 1.9, "binding_energy_eV": {"r²SCAN": 285.32, "RPBE": 285.3, "PBEsol": 285.36}, "shifts": [{"from": "free Pt(MeCp)Me3's C bonded to H, 2 C and Pt (the one at 290.20 eV in r²SCAN, 1.41, 1.43 and 2.33 Å from its heavy neighbours)", "eV": {"r²SCAN": 0.14, "RPBE": -0.05, "PBEsol": 0.15}, "initial-state_part_in_r²SCAN_eV": 2.53, "final-state_part_in_r²SCAN_eV": -2.39}], "in_r²SCAN": {"bader_charge_without_and_with_the_hole_e": [-0.25, -1.2], "species'_gain_of_bader_electrons_with_the_hole": 0.79, "correction_for_the_hole's_images_already_included_eV": -0.01}}, {"line": "C 1s", "atom": "C3", "which_is": "C in Pt(MeCp)Me3, bonded to H, 2 C and Pt, and to Co of the surface", "atoms_like_it_with_itself": 2, "bond_lengths_ang": {"H": [1.08], "C": [1.45, 1.47], "Pt": [2.4], "surface Co": [2.27]}, "height_over_the_clean_face's_outermost_heavy_atom_ang": 2.4, "binding_energy_eV": {"r²SCAN": 284.54, "RPBE": 284.54, "PBEsol": 284.6}, "shifts": [{"from": "free Pt(MeCp)Me3's C bonded to H, 2 C and Pt (the one at 290.01 eV in r²SCAN, 1.42, 1.43 and 2.33 Å from its heavy neighbours)", "eV": {"r²SCAN": -0.46, "RPBE": -0.63, "PBEsol": -0.43}, "initial-state_part_in_r²SCAN_eV": 1.79, "final-state_part_in_r²SCAN_eV": -2.25}], "in_r²SCAN": {"bader_charge_without_and_with_the_hole_e": [-0.23, -1.24], "species'_gain_of_bader_electrons_with_the_hole": 0.7, "range_of_the_like_atoms'_initial-state_shifts_from_this_one_eV": [0.0, 0.1], "correction_for_the_hole's_images_already_included_eV": -0.03}}, {"line": "C 1s", "atom": "C4", "which_is": "C in Pt(MeCp)Me3, bonded to H, 2 C and Pt", "atoms_like_it_with_itself": 1, "bond_lengths_ang": {"H": [1.08], "C": [1.41, 1.44], "Pt": [2.32]}, "height_over_the_clean_face's_outermost_heavy_atom_ang": 3.0, "binding_energy_eV": {"r²SCAN": 284.85, "RPBE": 284.78, "PBEsol": 284.82}, "shifts": [{"from": "free Pt(MeCp)Me3's C bonded to H, 2 C and Pt (the one at 289.97 eV in r²SCAN, 1.43, 1.43 and 2.33 Å from its heavy neighbours)", "eV": {"r²SCAN": -0.11, "RPBE": -0.35, "PBEsol": -0.17}, "initial-state_part_in_r²SCAN_eV": 1.85, "final-state_part_in_r²SCAN_eV": -1.96}], "in_r²SCAN": {"bader_charge_without_and_with_the_hole_e": [-0.1, -1.24], "species'_gain_of_bader_electrons_with_the_hole": 0.63, "correction_for_the_hole's_images_already_included_eV": -0.03}}, {"line": "C 1s", "atom": "C5", "which_is": "C in Pt(MeCp)Me3, bonded to 3 C and Pt", "atoms_like_it_with_itself": 1, "bond_lengths_ang": {"C": [1.41, 1.45, 1.49], "Pt": [2.33]}, "height_over_the_clean_face's_outermost_heavy_atom_ang": 3.0, "binding_energy_eV": {"r²SCAN": 285.16, "RPBE": 285.08, "PBEsol": 285.17}, "shifts": [{"from": "free Pt(MeCp)Me3's C bonded to 3 C and Pt", "eV": {"r²SCAN": -0.36, "RPBE": -0.58, "PBEsol": -0.41}, "initial-state_part_in_r²SCAN_eV": 1.65, "final-state_part_in_r²SCAN_eV": -2.01}], "in_r²SCAN": {"bader_charge_without_and_with_the_hole_e": [-0.09, -1.21], "species'_gain_of_bader_electrons_with_the_hole": 0.66, "correction_for_the_hole's_images_already_included_eV": -0.04}}, {"line": "C 1s", "atom": "C6", "which_is": "C in Pt(MeCp)Me3, bonded to 3 H and Pt", "atoms_like_it_with_itself": 3, "bond_lengths_ang": {"H": [1.09, 1.09, 1.09], "Pt": [2.05]}, "height_over_the_clean_face's_outermost_heavy_atom_ang": 5.8, "doubt": "With a hole in every cell the work function is under 2 eV, so the species probably draws too many electrons. In one such test, putting the holes twice as far apart cut those by 30%, and the line by 0.11 eV. The hole draws much of an electron from the slab, although it lies over 4 Å above the surface. That state may be weak in a spectrum, whose main line would then lie higher.", "binding_energy_eV": {"r²SCAN": 284.33, "RPBE": 284.29, "PBEsol": 284.27}, "shifts": [{"from": "free Pt(MeCp)Me3's C bonded to 3 H and Pt", "eV": {"r²SCAN": 0.06, "RPBE": -0.19, "PBEsol": -0.01}, "initial-state_part_in_r²SCAN_eV": 1.83, "final-state_part_in_r²SCAN_eV": -1.77}], "in_r²SCAN": {"bader_charge_without_and_with_the_hole_e": [-0.11, -1.03], "species'_gain_of_bader_electrons_with_the_hole": 0.78, "range_of_the_like_atoms'_initial-state_shifts_from_this_one_eV": [-0.17, 0.05], "correction_for_the_hole's_images_already_included_eV": -0.12}}, {"line": "C 1s", "atom": "C7", "which_is": "C in Pt(MeCp)Me3, bonded to 3 H and C", "atoms_like_it_with_itself": 1, "bond_lengths_ang": {"H": [1.09, 1.09, 1.1], "C": [1.49]}, "height_over_the_clean_face's_outermost_heavy_atom_ang": 3.4, "binding_energy_eV": {"r²SCAN": 285.18, "RPBE": 285.14, "PBEsol": 285.04}, "shifts": [{"from": "free Pt(MeCp)Me3's C bonded to 3 H and C", "eV": {"r²SCAN": -0.62, "RPBE": -0.81, "PBEsol": -0.66}, "initial-state_part_in_r²SCAN_eV": 1.26, "final-state_part_in_r²SCAN_eV": -1.88}], "in_r²SCAN": {"bader_charge_without_and_with_the_hole_e": [0.07, -1.15], "species'_gain_of_bader_electrons_with_the_hole": 0.53, "correction_for_the_hole's_images_already_included_eV": -0.05}}, {"line": "Co 2p3/2", "atom": "Co8", "which_is": "surface Co bonded to 9 Co, and to 2 C of the species", "atoms_like_it_with_itself": 2, "bond_lengths_ang": {"Co": "2.44 to 2.51", "species C": [2.24, 2.33]}, "height_over_the_clean_face's_outermost_heavy_atom_ang": 0.1, "doubt": "The atom has a moment, so its measured line is split by the hole's spin, and this is only about the mean of those parts.", "binding_energy_eV": {"r²SCAN": 778.26, "RPBE": 778.13, "PBEsol": 778.19}, "shifts": [{"from": "the substrate's own line", "eV": {"r²SCAN": -0.15, "RPBE": -0.16, "PBEsol": -0.16}, "initial-state_part_in_r²SCAN_eV": -0.22, "final-state_part_in_r²SCAN_eV": 0.07}], "in_r²SCAN": {"bader_charge_without_and_with_the_hole_e": [0.09, -0.01], "moment_without_and_with_the_hole_muB": [1.71, 0.45], "correction_for_the_hole's_images_already_included_eV": 0.0}}, {"line": "Co 2p3/2", "atom": "Co9", "which_is": "surface Co bonded to 9 Co, and to C of the species", "atoms_like_it_with_itself": 1, "bond_lengths_ang": {"Co": "2.41 to 2.51", "species C": [2.24]}, "height_over_the_clean_face's_outermost_heavy_atom_ang": 0.1, "doubt": "The atom has a moment, so its measured line is split by the hole's spin, and this is only about the mean of those parts.", "binding_energy_eV": {"r²SCAN": 778.32, "RPBE": 778.16, "PBEsol": 778.21}, "shifts": [{"from": "the substrate's own line", "eV": {"r²SCAN": -0.1, "RPBE": -0.13, "PBEsol": -0.14}, "initial-state_part_in_r²SCAN_eV": -0.17, "final-state_part_in_r²SCAN_eV": 0.07}], "in_r²SCAN": {"bader_charge_without_and_with_the_hole_e": [0.03, -0.06], "moment_without_and_with_the_hole_muB": [1.74, 0.46], "correction_for_the_hole's_images_already_included_eV": 0.0}}], "agreement_of_the_functionals": {"shifts_whose_sign_they_agree_on": 6, "shifts_whose_sign_they_disagree_on": 0, "other_shifts_within_0.1_eV_of_zero_in_one_or_more": 3, "their_mean_span": "0.18 eV, or 65% of the shifts' mean size"}, "clean_face's_top_atoms'_binding_energies_in_r²SCAN_eV": ["Co bonded to 9 Co, 0.0 Å deep: 778.28", "Co bonded to 12 Co, 1.9 Å deep: 778.47"], "structure": {"about": "In Å, with z along the outward normal. The atoms with lines are numbered, and the rest of the species and the slab's nearest atoms follow.", "cell_ang": [[9.853, 0.0, 0.0], [-4.927, 8.533, 0.0], [0.0, 0.0, 23.0]], "atoms": ["Pt1 0.00 0.00 0.00", "C2 0.02 -0.28 -2.51", "C3 1.21 0.44 -2.03", "C4 -0.63 1.71 -1.43", "C5 0.79 1.68 -1.41", "C6 -1.49 0.13 1.40", "C7 1.70 2.75 -0.94", "Co8 -1.22 0.56 -4.29", "Co9 0.03 -1.58 -4.34", "C -1.13 0.51 -2.06", "H -1.24 2.53 -1.09", "H 2.59 2.34 -0.46", "H 1.19 3.43 -0.25", "H 2.04 3.35 -1.80", "H 2.21 0.03 -1.97", "H -0.01 -1.40 -2.46", "H -2.15 0.15 -1.99", "C 1.37 0.25 1.50", "H 2.31 -0.19 1.19", "H 1.03 -0.22 2.42", "H 1.49 1.33 1.66", "C 0.06 -2.00 0.49", "H 0.91 -2.43 -0.04", "H -0.86 -2.46 0.14", "H 0.17 -2.17 1.56", "H -2.43 -0.13 0.91", "H -1.32 -0.54 2.23", "H -1.53 1.16 1.75", "Co 1.29 0.56 -4.30", "Co 1.26 -0.86 -6.29", "Co -1.20 -0.86 -6.29", "Co 0.03 -2.98 -6.32", "Co 0.03 1.26 -6.27", "Co -2.42 1.26 -6.31", "Co -3.67 0.56 -4.42", "Co -1.20 -3.71 -4.40", "Co -2.44 2.69 -4.41", "Co 1.26 -3.71 -4.40", "Co -2.47 -1.60 -4.42", "Co 0.03 2.73 -4.41", "Co 2.53 -1.61 -4.42", "Co -2.42 -5.84 -4.41", "Co -6.11 0.56 -4.42", "Co -3.66 -3.71 -4.40", "Co 2.49 -3.00 -6.33", "Co -2.43 -3.00 -6.34", "Co -3.67 -0.86 -6.34", "Co -1.20 3.40 -6.33"]}, "run_times": ["the ground state of a slab in VASP, in PBEsol and then RPBE and then r²SCAN (90 atoms): 6,962 s on 16 vCPUs (AMD EPYC).", "a core hole of a slab in VASP, in PBEsol and then RPBE and then r²SCAN, 9 runs (90 atoms): 4,467 to 9,864 s each on 16 vCPUs (AMD EPYC, Intel Xeon)."]}